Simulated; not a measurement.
{"formula": "Mg2IrIn", "space_group": "P6_3/mmc", "property": "optical response and colour of a metal", "method": {"name": "r²SCAN", "program": "dft", "known_error": "In our tests on 21 metals, its reflectance near 633 nm missed the measured one by 4 percentage points in the median, but by 19 to 28 in copper, TiN and AuAl₂, and in an earlier test by 38 in VN."}, "notes": ["The spectrum is that of independent particles, without local fields or spin–orbit coupling. The free electrons' damping isn't calculated, but taken as 0.1 eV. The transitions between bands are smeared by 0.1 eV, and their lifetimes, which would smooth peaks and dips, are left out.", "A reflectance is a flat surface's at normal incidence, and the colour is that of its mirror reflection in daylight. They and ε are means over polarisations. The film is free-standing and has that mean ε, and the sunlight is AM1.5G. The sphere is far smaller than the wavelength, and a value for a range is a mean over photon energy. The dip is the lowest clear local minimum from 390 to 750 nm, and its place is only rough.", "The lowest plasmon is taken as the first energy at which ε₁ rises through zero with an ε₂ under 2, or under 5 if that zero is sharp. The strongest peak of energy loss can lie far higher. Over 8 eV ε₁ often grazes zero, so the plasmon can be many eV wide, and another zero could have counted. Its energy hasn't been tested against measurement."], "structure": {"cell": {"a": 4.625, "c": 8.282}, "sites": [["Mg", "4f", "1/3", "2/3", 0.578], ["Ir", "2c", "1/3", "2/3", 0.25], ["In", "2b", 0, 0, 0.25]], "relaxed_in": "r²SCAN", "starting_structure": "a calculated one from the Open Quantum Materials Database"}, "values": {"unscreened_plasma_energy_of_free_electrons_eV": 5.22, "least_unscreened_plasma_energy_over_polarisations_eV": 4.55, "polarisation_of_plasmon_and_onset": "across c", "lowest_plasmon_eV": 13.23, "interband_onset_eV": null, "reflectance_percent": {"450 nm": 50, "550 nm": 54, "633 nm": 51, "650 nm": 51}, "permittivity_at_633_nm": {"ε1": -1.7, "ε2": 15}, "dip_in_reflectance": {"wavelength_nm": 700, "reflectance_percent": 49}, "interband_ε2": {"0.5 eV": 56, "0.75 eV": 39, "1 eV": 23, "1.25 eV": 14, "1.5 eV": 13, "2 eV": 15, "3 eV": 7.9, "5 eV": 6.5}, "plasmonic_quality_−ε1/ε2_at_633_nm": 0.11, "colour_CIELAB": {"L*": 79, "a*": -4, "b*": 4, "C*": 6}, "sunlight_absorbed_by_an_opaque_piece_percent": 39, "daylight_through_a_10_nm_film_percent": 30, "width_of_hyperbolic_range_eV": 0.0, "absorption_of_a_small_sphere_in_water_um2_per_um3": {"400 to 700 nm": 24, "700 to 1350 nm": 8.2}, "mean_interband_ε2_from_800_to_2500_nm": 27}, "ground_state": {"method": "r²SCAN", "program": "dft", "energy_above_hull_meV_per_atom": 0, "magnetic_order": "none"}, "notes_on_the_results": {"notes": ["The free electrons' plasma energy is 5.22 eV (5.5 across c and 4.6 along c). The plasmon is given for light polarised across c, where the crystal conducts best. That polarisation's ε₁ first rises through zero at 3.53 eV, but with an ε₂ of 6.4 that is too damped to count as a plasmon. The lowest zero that is sharp, or has little loss, is the plasmon at 13.23 eV.", "Up to 8 eV, the mean ε₂ of the transitions between bands has local peaks of 8.3 at 4.1 eV and 7.5 at 6.3 eV. For light polarised across c, the ε₂ of the transitions between bands is already over 1 at 0.3 eV, the lowest energy that is looked at, so no onset is given. A clear window, in which it stays under 1 just above the plasmon, is looked for only where the plasmon lies under 5 eV.", "At 633 nm, by axis, ε is −5.1 + 16i across c and 5.3 + 12i along c. Depending on the polarisation, it reflects 57% across c and 40% along c, a contrast of 17 points.", "Between 0.5 and 5 eV, a small sphere of it in water absorbs with its most prominent peak at 3.30 eV, where its cross-section for each volume is 52 μm² per μm³ and ε is −1.4 + 4.9i for the polarisation that absorbs most. By 5 eV that cross-section has risen further, to 74. The sphere's plasmon needs ε₁ near −3.5 and a small ε₂.", "From 4.16 eV to 5.79 eV, ε₁ is negative for one polarisation and positive for another, and that is the widest of several such stretches. But to count as hyperbolic it has to be larger in size than ε₂ in both, and no such range is 0.05 eV wide. Within that stretch it comes nearest at 4.70 eV, where ε is −1.9 + 8.2i across c and 2.0 + 7.9i along c."]}, "run_times": {"this_property": ["r²SCAN single point with independent-particle optics (8 atoms, 600 k-points, 55 empty bands): 8.0 min on 4 vCPUs (AMD EPYC)."]}}